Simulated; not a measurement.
{"formula": "Ca2LaCu2Ge2", "space_group": "R-3m", "property": "electric field gradients and quadrupole couplings", "method": {"name": "r²SCAN+rVV10", "program": "dft", "known_error": "In our tests on 74 crystals, 83 quadrupole couplings of various elements lay typically 10% from the measured ones, and within 25% four times in five, though small ones can be far off."}, "notes": ["The gradients are for atoms at rest. Vzz is the tensor's principal value of largest size. A coupling is the size of eQVzz/h, for the isotope's tabulated quadrupole moment Q (Stone, IAEA, INDC(NDS)-0833, 2021)."], "caution": "Some of these results are doubtful; see the notes after them.", "structure": {"cell": {"a": 4.219, "c": 34.369}, "sites": [["Ca", "6c", 0, 0, 0.1149], ["La", "3a", 0, 0, 0], ["Cu", "6c", 0, 0, 0.3949], ["Ge", "6c", 0, 0, 0.273]], "relaxed_in": "r²SCAN+rVV10", "starting_structure": "a calculated one from the Alexandria database"}, "values": {"sites": {"Ca": {"Vzz_1e21_V_per_m2": 0.17, "asymmetry": 0.0, "isotope": "43Ca", "quadrupole_coupling_size_MHz": 0.164, "highest_NQR_line_MHz": 0.035}, "La": {"Vzz_1e21_V_per_m2": -2.52, "asymmetry": 0.0, "isotope": "139La", "quadrupole_coupling_size_MHz": 12.5, "highest_NQR_line_MHz": 2.69}, "Cu": {"Vzz_1e21_V_per_m2": 8.06, "asymmetry": 0.0, "Vzz_axis": "along c", "isotope": "63Cu", "quadrupole_coupling_size_MHz": 42.9, "highest_NQR_line_MHz": 21.4}, "Ge": {"Vzz_1e21_V_per_m2": 0.71, "asymmetry": 0.0, "isotope": "73Ge", "quadrupole_coupling_size_MHz": 3.37, "highest_NQR_line_MHz": 0.562}}}, "ground_state": {"method": "r²SCAN+rVV10", "program": "dft", "energy_above_hull_meV_per_atom": 70, "magnetic_order": "none"}, "notes_on_the_results": {"notes": ["By Löwdin's projections, Cu's d orbitals hold 9.70 electrons, and dxy + dx²−y² − (dxz + dyz)/2 − dz² is −0.04, with z along the axis of Vzz. These counts move charge from anions to cations, so they compare only between sites with like neighbours, and to about 0.03 electron. A positive imbalance makes Vzz more positive, but uneven p orbitals, which aren't counted, often outweigh it.", "At Ca, La and Ge, a coarser mesh of k-points may change the gradient by up to a quarter, or by 0.04 × 10²¹ V/m² where it is small."]}, "run_times": {"this_property": ["r²SCAN+rVV10 single point with electric field gradients, 2 runs (7 atoms): 13 s (1,250 k-points) and 20 s (2,700 k-points) on 16 vCPUs (AMD EPYC).", "r²SCAN+rVV10 single point (7 atoms, 675 k-points): 30 s on 4 vCPUs (AMD EPYC).", "Together these used 11 vCPU-minutes."]}}